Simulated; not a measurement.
{"formula": "BaCa2MoO6", "space_group": "R-3", "property": "electric field gradients and quadrupole couplings", "method": {"name": "r²SCAN", "program": "dft", "known_error": "In our tests on 74 crystals, 83 quadrupole couplings of various elements lay typically 10% from the measured ones, and within 25% four times in five, though small ones can be far off."}, "notes": ["The gradients are for atoms at rest. Vzz is the tensor's principal value of largest size. A coupling is the size of eQVzz/h, for the isotope's tabulated quadrupole moment Q (Stone, IAEA, INDC(NDS)-0833, 2021).", "The remaining notes are on the crystal's structure and ground state.", "The gap in r²SCAN is typically 20 to 30% too narrow, by our tests."], "caution": "Some of these results are doubtful; see the notes after them.", "structure": {"cell": {"a": 5.609, "c": 18.246}, "sites": [["Ba", "3a", 0, 0, 0], ["Ca", "6c", 0, 0, 0.191], ["Mo", "3b", 0, 0, 0.5], ["O", "18f", 0.0267, 0.4045, 0.2254]], "relaxed_in": "r²SCAN", "starting_structure": "a calculated one from the Alexandria database"}, "values": {"sites": {"Ba": {"Vzz_1e21_V_per_m2": -19.4, "asymmetry": 0.0, "isotope": "137Ba", "quadrupole_coupling_size_MHz": 111, "highest_NQR_line_MHz": 55.4}, "Ca": {"Vzz_1e21_V_per_m2": 3.79, "asymmetry": 0.0, "isotope": "43Ca", "quadrupole_coupling_size_MHz": 3.74, "highest_NQR_line_MHz": 0.801}, "Mo": {"Vzz_1e21_V_per_m2": 3.49, "asymmetry": 0.0, "isotope": "95Mo", "quadrupole_coupling_size_MHz": 1.86, "highest_NQR_line_MHz": 0.557}, "O": {"Vzz_1e21_V_per_m2": -0.9, "asymmetry": 0.98, "isotope": "17O", "quadrupole_coupling_size_MHz": 0.556, "highest_NQR_line_MHz": 0.148}}}, "ground_state": {"method": "r²SCAN", "program": "dft", "energy_above_hull_meV_per_atom": 118, "magnetic_order": "none"}, "notes_on_the_results": {"notes": ["By Löwdin's projections, O's p orbital along the axis of Vzz holds 1.66 electrons, and the two across it 1.64 each on average. These counts move charge from anions to cations, so they compare only between sites with like neighbours, and to about 0.03 electron. In our tests an imbalance of under 0.2 electron followed the gradient poorly.", "Where the asymmetry is near 1, Vzz's sign and axis say little."]}, "run_times": {"this_property": ["r²SCAN single point with electric field gradients (10 atoms, 245 k-points): 9 s on 4 vCPUs (AMD EPYC).", "r²SCAN single point (10 atoms, 245 k-points): 11 s on 4 vCPUs (AMD EPYC).", "Together these used 80 vCPU-seconds."]}}